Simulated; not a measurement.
{"formula": "SrAu4In6", "space_group": "I-42m", "property": "relaxed structure and formation energy", "method": {"name": "r²SCAN", "program": "our DFT code", "known_error": "On alloys and other crystals with few anions or none in our tests, it missed measured formation enthalpies by 0.05 eV per atom and volumes by 1.5% on average. Its competing phases and elements may have used any of our builds. Put on one zero, their energies agreed within 0.13 meV per atom in nine of ten, but about one magnetic run in fifty ended in another state."}, "notes": ["A learned potential took the relaxation's first steps, and DFT finished it. No distortion of lower symmetry was looked for, except any that an order of spins or orbitals brings, so the crystal may be unstable against one.", "The values with spin–orbit coupling rest on a further run, with no atom moved. All the others leave it out. In our tests on six compounds, our DFT code and VASP differed by 0.01 eV per atom on average in the coupling's effect on the formation energy.", "The hull is built from a list of measured and predicted phases of these elements, in the same method. Most of those were relaxed by a learned potential and then loosely by DFT, which in a few left the potential's cell as it was.", "In our tests the cohesive energies of 22 transition metals missed by 0.4 eV per atom on average, and a compound carries its elements' errors in proportion.", "The states at the Fermi level are averaged over about 0.1 eV.", "A label such as In1 counts that element's sites, in the structure's order.", "The formation energy is relative to fcc Sr (ferromagnetic in r²SCAN, unlike the real metal; the moments lower that metal by about 8 meV per Sr atom), fcc Au and tetragonal In.", "Our list of phases has no other structure of this formula, so none was compared."], "structure": {"cell": {"a": 7.386, "c": 10.211}, "sites": [["Sr", "2a", 0, 0, 0], ["Au", "8i", 0.2109, 0.2109, 0.4057], ["In", "4c", 0, 0.5, 0], ["In", "8i", 0.1593, 0.1593, 0.6788]], "relaxed_in": "r²SCAN", "before_relaxation": {"source": "a calculated one from the Alexandria database", "space_group": "I-42m", "cell": {"a": 7.473, "c": 10.366}, "sites": [["Sr", "2a", 0, 0, 0], ["Au", "8i", 0.2106, 0.2106, 0.4049], ["In", "4c", 0, 0.5, 0], ["In", "8i", 0.1598, 0.1598, 0.6788]]}}, "values": {"formation_energy_eV_per_atom": -0.347, "energy_above_hull_meV_per_atom": 115, "cohesive_energy_eV_per_atom": 3.06, "band_gap_eV": 0.0, "states_at_fermi_level_per_eV_per_atom": 0.42, "unenhanced_sommerfeld_coefficient_mJ_per_K2_per_mol_of_atoms": 0.98, "density_g_per_cm3": 9.33, "volume_Å3_per_atom": 25.32, "magnetic_order": "none", "formation_energy_with_spin_orbit_eV_per_atom": -0.358, "band_gap_with_spin_orbit_eV": 0.0, "states_at_fermi_level_with_spin_orbit_per_eV_per_atom": 0.4, "dimensions_of_bonding": 3, "is_polar": false, "nearest_neighbours_Å": {"Au–In": 2.68, "Sr–Au": 3.17}, "neighbours": {"Sr": "4 Au at 3.17 Å and 12 In (4 at 3.68, 4 at 3.69 and 4 at 4.00 Å)", "Au": "6 In at 2.68 to 2.89 Å and 1 Sr at 3.17 Å", "In1": "4 Au at 2.81 Å, 4 In at 3.32 Å and 2 Sr at 3.69 Å", "In2": "4 Au (1 at 2.68, 1 at 2.84 and 2 at 2.89 Å), 3 In (2 at 3.32 and 1 at 3.33 Å) and 2 Sr at 3.68 and 4.00 Å"}, "shortest_distances_of_other_pairs_Å": {"Au–Au": 3.66}, "lowest_mixture_of_other_formulas": [{"formula": "AuIn2", "space_group": "Fm-3m", "share_of_atoms": 0.39, "formation_energy_eV_per_atom": -0.312, "structure_is_from": "the Materials Project"}, {"formula": "Sr4Au9In13", "space_group": "P-6m2", "share_of_atoms": 0.338, "formation_energy_eV_per_atom": -0.555, "structure_is_from": "the Materials Project"}, {"formula": "SrAu3In3", "space_group": "Pmmn", "share_of_atoms": 0.273, "formation_energy_eV_per_atom": -0.562, "structure_is_from": "the Materials Project"}], "energy_above_that_mixture_meV_per_atom": 115}, "notes_on_the_results": {"notes": ["No lower state came from starting with parallel spins."]}, "run_times": {"relaxation_and_ground_state": ["The learned potential PET-MAD, first guess at the structure, which DFT may not use (11 atoms): 12 s on 4 vCPUs (AMD EPYC).", "Our DFT code, r²SCAN single point, 5 runs (11 atoms): from 16 s (5×5×5 k-mesh, light settings) to 54 s (7×7×7 k-mesh) on 4 vCPUs (Intel Xeon), summing to 2.6 min.", "Our DFT code, r²SCAN relaxation, 2 runs (11 atoms): 13 s (7×7×7 k-mesh, 5 steps) and 15 s (5×5×5 k-mesh, 6 steps) on 16 vCPUs.", "Our DFT code, r²SCAN single point with band energies (11 atoms, 192 k-points, bands at 94 k-points): 20 s on 16 vCPUs (Intel Xeon).", "Our DFT code, r²SCAN single point with density of states (11 atoms, 75 k-points, 600-point k-mesh for the density of states): 51 s on 4 vCPUs (Intel Xeon).", "Our DFT code, r²SCAN+SOC single point with density of states (11 atoms, 75 k-points, 600-point k-mesh for the density of states): 44 s on 16 vCPUs (Intel Xeon).", "Together these used 39 vCPU-minutes."]}}